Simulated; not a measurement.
{"formula": "RhGe", "space_group": "P2_13", "property": "Bader charges", "method": {"name": "r²SCAN, with Bader's analysis of the density", "program": "our DFT code", "known_error": "In our tests on over 100 crystals, our DFT code's and VASP's mean charges of an element differed by 0.01 e in the median, and by about 0.3 e at most, in perchlorates, where our DFT code's match a calculation with all the electrons."}, "notes": ["A Bader charge is not an oxidation state: in a salt it's usually smaller, and in an alloy it also counts how the atoms share the space.", "Our own script averages the atoms' charges, and gives any maximum of the density on a bond between two like atoms of a non-metal or metalloid to those atoms.", "Electrons between the atoms, as in an electride, count as an atom's unless the density has a maximum there.", "The remaining notes are on the crystal's structure and ground state.", "A real form can lie above another if it is made at high pressure or temperature. DFT can also misrank two forms, as r²SCAN puts rutile above anatase, and hcp Co above bcc."], "values": {"mean_charges_e": {"Rh": -0.43, "Ge": 0.43}, "mean_basin_volumes_Å3": {"Rh": 16.0, "Ge": 13.5}}, "structure": {"cell": {"a": 4.906}, "sites": [["Rh", "4a", 0.1172, 0.1172, 0.1172], ["Ge", "4a", 0.8337, 0.8337, 0.8337]], "relaxed_in": "r²SCAN", "starting_structure": "a calculated one from the Materials Project"}, "ground_state": {"method": "r²SCAN", "program": "our DFT code", "energy_above_hull_meV_per_atom": 66, "magnetic_order": "none"}, "notes_on_the_results": {"notes": ["The remaining notes are on the crystal's structure and ground state.", "The crystal lies 66 meV per atom above another structure of this formula, a measured one (COD 9008941) in space group Pnma."]}, "run_times": {"this_property": ["Our DFT code, r²SCAN single point with Bader charges (8 atoms, 686 k-points): 28 s on 4 vCPUs (AMD EPYC)."]}}